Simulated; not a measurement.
{"formula": "AgNiF2", "space_group": "R-3m", "property": "Bader charges", "method": {"name": "r²SCAN+U+rVV10 (U = 2.4 eV on Ni), with Bader's analysis of the density", "program": "our DFT code", "known_error": "In our tests on over 100 crystals, our DFT code's and VASP's mean charges of an element differed by 0.01 e in the median, and by about 0.3 e at most, in perchlorates, where our DFT code's match a calculation with all the electrons."}, "notes": ["A Bader charge is not an oxidation state: in a salt it's usually smaller, and in an alloy it also counts how the atoms share the space.", "Our own script averages the atoms' charges, and gives any maximum of the density on a bond between two like atoms of a non-metal or metalloid to those atoms.", "Electrons between the atoms, as in an electride, count as an atom's unless the density has a maximum there.", "The remaining notes are on the crystal's structure and ground state.", "r²SCAN+U+rVV10 can choose the wrong magnetic order, or give one to a crystal that really has none."], "caution": "The crystal's structure or ground state is in some doubt; see the notes after the results.", "values": {"mean_charges_e": {"Ag": 0.04, "Ni": 1.45, "F": -0.75}, "mean_basin_volumes_Å3": {"Ag": 26.3, "Ni": 8.5, "F": 12.7}}, "structure": {"cell": {"a": 2.943, "c": 24.058}, "sites": [["Ag", "3a", 0, 0, 0], ["Ni", "3b", 0, 0, 0.5], ["F", "6c", 0, 0, 0.1236]], "relaxed_in": "r²SCAN+U+rVV10 (U = 2.4 eV on Ni)", "starting_structure": "a calculated one from the Alexandria database"}, "ground_state": {"method": "r²SCAN+U+rVV10", "program": "our DFT code", "energy_above_hull_meV_per_atom": 293, "magnetic_order": "ferromagnetic", "kind_of_order_is_decided_in_this_method": false}, "notes_on_the_results": {"notes": ["The remaining notes are on the crystal's structure and ground state.", "The magnetic order is undecided, since the lowest states are too close to rank with confidence.", "The crystal comes out as a metal with its U, which suits insulators: a U favours moments, and an order of charges or orbitals that would open a gap can be missed."]}, "run_times": {"this_property": ["Our DFT code, r²SCAN+U+rVV10 single point with Bader charges (4 atoms, 6,272 k-points, spin-polarised): 54 s on 16 vCPUs (Intel Xeon)."]}}